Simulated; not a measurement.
{"formula": "Rb3W2Cl9", "space_group": "P6_3/mmc", "property": "Bader charges", "method": {"name": "r²SCAN+U+rVV10 (U = 3 eV on W), with Bader's analysis of the density", "program": "our DFT code", "known_error": "In our tests on over 100 crystals, our DFT code's and VASP's mean charges of an element differed by 0.01 e in the median, and by about 0.3 e at most, in perchlorates, where our DFT code's match a calculation with all the electrons."}, "notes": ["A Bader charge is not an oxidation state: in a salt it's usually smaller, and in an alloy it also counts how the atoms share the space.", "Our own script averages the atoms' charges, and gives any maximum of the density on a bond between two like atoms of a non-metal or metalloid to those atoms.", "The values leave out spin–orbit coupling.", "The remaining notes are on the crystal's structure and ground state.", "The magnetic orders were compared without spin–orbit coupling, which is strong on W, and can change which is lowest.", "r²SCAN+U+rVV10 can choose the wrong magnetic order, or give one to a crystal that really has none."], "caution": "The crystal's structure or ground state is in some doubt; see the notes after the results.", "structure": {"cell": {"a": 7.056, "c": 17.546}, "sites": [["Rb", "2b", 0, 0, 0.25], ["Rb", "4f", "1/3", "2/3", 0.0697], ["W", "4f", "1/3", "2/3", 0.6651], ["Cl", "6h", 0.4993, 0.9986, 0.25], ["Cl", "12k", 0.1698, 0.3396, 0.5888]], "relaxed_in": "r²SCAN+U+rVV10 (U = 3 eV on W)", "starting_structure": "a calculated one from the Materials Cloud three-dimensional crystals database, as copied in the data set Massive Atomic Diversity"}, "values": {"mean_charges_e": {"Rb": 0.88, "W": 1.74, "Cl": -0.68}, "mean_basin_volumes_Å3": {"Rb": 27.6, "W": 14.3, "Cl": 29.6}}, "ground_state": {"method": "r²SCAN+U+rVV10", "program": "our DFT code", "energy_above_hull_meV_per_atom": 0, "magnetic_order": "antiferromagnetic"}, "notes_on_the_results": {"notes": ["The remaining notes are on the crystal's structure and ground state.", "The crystal's relaxation began in space group P6_3/m with 28 atoms in the primitive cell, and ended within 0.03 Å of the higher symmetry of space group P6_3/mmc.", "The lowest calculated mixture of competing phases rests on the fitted energy of W, with which that metal's compounds are usually off by 0.1 eV for each of its atoms, and seldom by over 0.3. Alloys and other metal-rich compounds of W are left out in r²SCAN+U+rVV10, and one of them might lower the mixture.", "The ground state's band edges weren't searched for again with spin–orbit coupling, so its gap with that may be too wide.", "The gap in r²SCAN+U+rVV10 may be too narrow, but a U on Mo or W can also open a gap in a crystal that is really a metal.", "A U works against bonds between atoms of Mo or W, and favours moments in their place: in our tests with r²SCAN, it removed the pairs of MoO₂'s measured structure, and took the real La₂Mo₂O₇ from 9 to 67 meV per atom above the hull. Here such atoms have moments and lie near enough to bond, so those moments, the structure and any gap may be false, and the crystal may seem more stable than it is."]}, "run_times": {"this_property": ["Our DFT code, r²SCAN+U+rVV10 single point with Bader charges (56 atoms, 36 k-points, spin-polarised): 2.6 min on 16 vCPUs (AMD EPYC)."]}}